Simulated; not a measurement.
{"formula": "Na2Si3O7", "space_group": "P2_1/c", "property": "spin–orbit splittings at the band edges", "method": {"name": "r²SCAN with spin–orbit coupling", "program": "dft", "known_error": "In our tests on 11 semiconductors with no atom heavier than tellurium, r²SCAN's split-off energies were typically 5% under the measured ones (in Carrier and Wei, arXiv:cond-mat/0403409), while its gaps are usually too narrow, and its spin splittings have had only one test against measurement (Sakano et al., arXiv:1205.3005)."}, "notes": ["The bands, and so the gap, were made self-consistent with spin–orbit coupling, with no atom moved.", "The crystal has an inversion, which with time reversal keeps every level twofold, so no band's spins are split.", "Coordinates of k are in the reciprocal axes of the conventional cell.", "The remaining notes are on the crystal's structure and ground state.", "The gap in r²SCAN is typically 20 to 30% too narrow, by our tests."], "caution": "The crystal's structure or ground state is in some doubt; see the notes after the results.", "values": {"r²SCAN_gap_without_the_coupling_eV": 5.04, "r²SCAN_gap_with_the_coupling_eV": 5.04, "valence_top_at": "near k = (0.5, 0.33, 0)", "conduction_bottom_at": "Γ", "valence_spin_splitting_meV": 0, "valence_spin_splitting_coefficient_α_eV_Å": 0, "conduction_spin_splitting_meV": 0, "conduction_spin_splitting_coefficient_α_eV_Å": 0}, "structure": {"cell": {"a": 7.212, "b": 10.582, "c": 9.805, "beta": 120.39}, "sites": [["Na", "4e", 0.2141, 0.198, 0.1194], ["Na", "4e", 0.2497, 0.5632, 0.0726], ["Si", "4e", 0.1638, 0.0675, 0.8145], ["Si", "4e", 0.2793, 0.6047, 0.727], ["Si", "4e", 0.3797, 0.6847, 0.476], ["O", "4e", 0.015, 0.5995, 0.6341], ["O", "4e", 0.1, 0.1057, 0.6415], ["O", "4e", 0.2163, 0.585, 0.3454], ["O", "4e", 0.3274, 0.7053, 0.6177], ["O", "4e", 0.3526, 0.6795, 0.8938], ["O", "4e", 0.3729, 0.1437, 0.953], ["O", "4e", 0.3926, 0.026, 0.2535]], "relaxed_in": "r²SCAN", "starting_structure": "a calculated one from the Materials Project"}, "ground_state": {"method": "r²SCAN", "program": "dft", "energy_above_hull_meV_per_atom": 18, "magnetic_order": "none"}, "notes_on_the_results": {"notes": ["Without the coupling, neither edge is a threefold level that lies clear of the other bands, so no split-off energy is given.", "The remaining notes are on the crystal's structure and ground state.", "Learned potentials relaxed some other structures of this formula and put them higher, and DFT didn't calculate them, so one may still be lower."]}, "run_times": {"this_property": ["r²SCAN+SOC single point with band energies (48 atoms, 20 k-points, with a search for the band edges over many further k-points): 46 s on 16 vCPUs (AMD EPYC)."]}}